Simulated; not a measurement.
{"formula": "CaNpO2(SeO3)2", "space_group": "P-1", "property": "Mössbauer parameters", "of": {"nucleus": "237Np"}, "method": {"name": "r²SCAN", "program": "dft", "known_error": "In our tests its isomer shifts missed 6 measured ones by 6 mm/s on average, of a range of 92."}, "notes": ["The parameters are for atoms at rest. They are calculated with harder PAW data than usual. Velocities are for the γ ray of 59.54 keV. They are calculated without the U, on the structure and in the magnetic order that r²SCAN+U gave. The coupling is eQVzz, for the ground level's tabulated quadrupole moment Q of +3886 mb (Stone, IAEA, INDC(NDS)-0833, 2021).", "The isomer shift is against NpAl₂, from the density at the nucleus by a straight line that is fitted to the measured shifts of 6 sites. So few sites, of which only one is in a metal, make the known error itself unsure. The one of Np(VI) was missed by 16 mm/s when it was left out of the fit. We haven't compared this nucleus's calculated couplings with measured ones.", "Spin–orbit coupling is left out, which can move the gradients at and beside Np. In our tests it moved some heavy elements' by next to nothing, and Bi's in Bi₂Se₃ by over half.", "The gradients are those of the magnetic state, whose order, uneven filling of the orbitals or slight distortion can give a site a gradient or an asymmetry that the structure's symmetry forbids.", "The remaining notes are on the crystal's structure and ground state.", "The ground state's moments on neptunium are the spins alone, without the orbital moments that spin–orbit coupling brings. The real moments on neptunium, and their order, may be quite different, or they may vanish.", "With spin–orbit coupling a gap in r²SCAN+U is usually too narrow, so it needn't be nearer the real one than the gap without.", "r²SCAN+U can choose the wrong magnetic order, or give one to a crystal that really has none."], "caution": "The crystal's structure or ground state is in some doubt; see the notes after the results.", "structure": {"cell": {"a": 5.565, "b": 6.666, "c": 11.035, "alpha": 103.41, "beta": 93.55, "gamma": 110.96}, "sites": [["Ca", "2i", 0.1691, 0.248, 0.4368], ["Np", "2i", 0.3327, 0.7345, 0.8315], ["Se", "2i", 0.1872, 0.1865, 0.8738], ["Se", "2i", 0.2381, 0.7057, 0.3519], ["O", "2i", 0.0577, 0.6453, 0.9052], ["O", "2i", 0.0571, 0.5181, 0.649], ["O", "2i", 0.1783, 0.904, 0.4552], ["O", "2i", 0.1713, 0.9782, 0.7464], ["O", "2i", 0.3927, 0.4169, 0.8386], ["O", "2i", 0.3942, 0.181, 0.2483], ["O", "2i", 0.3922, 0.1284, 0.9704], ["O", "2i", 0.4282, 0.6245, 0.4361]], "relaxed_in": "r²SCAN+U (U = 1 eV on Np)", "starting_structure": "a guess, made by putting other elements into another crystal's structure, and relaxing or resizing it with learned potentials"}, "values": {"sites": {"Np": {"isomer_shift_mm_per_s": -49, "quadrupole_coupling_mm_per_s": null}}}, "ground_state": {"method": "r²SCAN+U", "program": "dft", "energy_above_hull_meV_per_atom": 0, "magnetic_order": "antiferromagnetic", "kind_of_order_is_decided_in_this_method": false}, "notes_on_the_results": {"notes": ["At Np the calculation gives a quadrupole coupling eQVzz of +212.73 mm/s, from Vzz = +109 towards a neighbouring O and η = 0.17, with Vzz in 10²¹ V/m².", "No quadrupole coupling is given as a value, since the f shell may be partly filled, and this calculation can't be relied on for which of its orbitals are filled.", "No hyperfine field is given, since at Np it usually comes mostly from the 5f electrons' orbital moment, which needs spin–orbit coupling.", "The remaining notes are on the crystal's structure and ground state.", "The magnetic order is undecided, since the lowest states are too close to rank with confidence.", "The gap depends on the order: in r²SCAN+U and on the same k-points, another state, with a net moment of 1.0 μB per formula unit, has a gap that is 0.08 eV narrower.", "The electrons with a U may settle in several states, and this is the lowest that a search found in this cell."]}, "run_times": {"this_property": ["r²SCAN single point, 2 runs (24 atoms, spin-polarised): 61 s (24 k-points) and 5.8 min (120 k-points) on 16 vCPUs (Intel Xeon).", "r²SCAN single point with electric field gradients (24 atoms, 120 k-points, spin-polarised, 800 eV cutoff): 11 min on 16 vCPUs (Intel Xeon).", "Together these used 4.8 vCPU-hours."]}}